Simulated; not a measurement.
{"formula": "RbCeS2Cl", "space_group": "P2_1/m", "property": "refractive index and optical absorption", "method": {"name": "r²SCAN+rVV10 by independent particles, moved to HSE06's gap, without excitons, local fields, phonons or spin–orbit coupling", "program": "dft", "known_error": "In our tests on 54 crystals with direct gaps over 1.2 eV, it missed the refractive index measured below the gap by 3% on average, while Abbe numbers were about a quarter too high, and absorption near the edge was often only half the measured."}, "notes": ["r²SCAN+rVV10 misplaces the f levels of Ce, so the transitions from or to them are unreliable.", "The onsets share the error of HSE06's gap. In our three tests on gaps that end in an empty f level, HSE06 without spin–orbit coupling lay 0 to 1.1 eV above the measured optical gap.", "Coordinates of k are in the reciprocal axes of the conventional cell.", "The remaining notes are on the crystal's structure and ground state.", "The gap in r²SCAN+rVV10 is typically 20 to 30% too narrow, by our tests."], "caution": "Some of these results are doubtful; see the notes after them.", "values": {"refractive_index_at_long_wavelengths": 2.16, "electronic_permittivity": 4.68, "refractive_index_at_589_nm": 2.4, "refractive_index_at_589_nm_by_polarisation": {"at 10° from c": 2.13, "at 18° from a": 2.34, "along b": 2.7}, "birefringence_at_long_wavelengths": 0.367, "birefringence_at_589_nm": 0.569, "abbe_number": null, "onset_of_direct_absorption_at_1_per_μm_eV": 2.57, "onset_above_band_gap_eV": 0.31, "onset_of_direct_absorption_at_10_per_μm_eV": 2.67, "direct_absorption_at_589_nm_per_μm": 0, "efficiency_of_an_ideal_solar_cell_0.5_μm_thick_by_direct_absorption_percent": 10.0}, "structure": {"cell": {"a": 8.443, "b": 4.096, "c": 8.927, "beta": 97.48}, "sites": [["Rb", "2e", 0.1591, 0.25, 0.2803], ["Ce", "2e", 0.6703, 0.25, 0.1469], ["S", "2e", 0.1397, 0.25, 0.8936], ["S", "2e", 0.5483, 0.25, 0.8414], ["Cl", "2e", 0.7798, 0.25, 0.4409]], "relaxed_in": "r²SCAN+rVV10", "starting_structure": "a calculated one from the Alexandria database"}, "ground_state": {"method": "r²SCAN+rVV10", "program": "dft", "energy_above_hull_meV_per_atom": 120, "magnetic_order": "none"}, "notes_on_the_results": {"notes": ["Every transition is moved up by 1.09 eV, which makes the least direct gap 2.44 eV, as in HSE06. The band gap in HSE06 is 2.26 eV, and without phonons nothing is absorbed between the two.", "The transition across r²SCAN+rVV10's least direct gap, at the zone-boundary point k = (0.5, 0, −0.5), is forbidden or nearly so: its Kane energy 2|p|²/m is under 0.01 eV. The first transition at that point whose mean Kane energy is 1 eV or more lies 3.04 eV higher.", "The polarisations' onsets lie close together: their spread, from where one reaches 1 per μm to where all do, is 0.07 eV.", "Up to 9 eV, the mean ε₂, smoothed by 0.1 eV, has peaks of 4.9 at 3.0 eV, 3.7 at 5.5 eV and 3.2 at 7.0 eV.", "The mean index rises by 0.4574 from 656 to 486 nm, for an Abbe number of 3.1, which doesn't count, since the crystal absorbs at or near those wavelengths.", "Sunlight (AM1.5G) offers 9.5 mA/cm² above the band gap of 2.26 eV, of which a film 500 nm thick on a mirror, with no reflection at its front, absorbs 5.6 by direct transitions. With only the radiative loss of a perfect absorber with that gap, a film's efficiency would be 10.0%.", "Spin–orbit coupling, which is left out, narrows the band gap by 0.09 eV, and may move the onsets by as much.", "The remaining notes are on the crystal's structure and ground state.", "The crystal's relaxation moved far from the starting structure."]}, "run_times": {"this_property": ["HSE06 single point with band energies (10 atoms, 70 k-points, bands at 8 k-points): 5.6 min on 16 vCPUs (Intel Xeon).", "r²SCAN+rVV10 single point with independent-particle optics (10 atoms, 60 k-points, 30-point k-mesh for the optics, 118 bands, k·p interpolation between the k-points): 1.9 min on 4 vCPUs (Intel Xeon).", "r²SCAN+rVV10 single point with independent-particle optics (10 atoms, 60 k-points, 1 k-point for the optics, 41 empty bands): 81 s on 4 vCPUs (Intel Xeon).", "Together these used 1.7 vCPU-hours."]}}